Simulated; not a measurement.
{"formula": "Y3ScO6", "space_group": "Cmc2_1", "property": "point defect", "of": {"defect": "interstitial Y"}, "method": {"name": "r²SCAN supercell at one k-point, searched from several starting structures in PBEsol, corrected for its size, and set against HSE06's band edges", "program": "VASP 6.6.1, with our DFT code for the band edges and the permittivity, and pydefect 0.10.1 for the correction"}, "notes": ["Charges from +3 to −1 were calculated, in a supercell of 80 atoms whose images lie 10.5 Å apart. There, at one mean-value k-point, away from Γ, VASP relaxed 15 defect structures with PBEsol, and then, with r²SCAN, the best at each charge that the defect held. A relaxation stops, often at its first step in the second functional, once it is predicted to gain under 4 meV more in the first or 8 meV in the second, and that gain is counted. One that runs out of steps may have up to 50 meV left. The size correction (after Kumagai and Oba) uses a static permittivity of 14.4 to 17.9 by axis.", "The remaining notes are on the crystal's structure and ground state.", "The gap in r²SCAN is typically 20 to 30% too narrow, by our tests."], "caution": "Some of these results are doubtful; see the notes after them.", "structure": {"cell": {"a": 8.909, "b": 10.938, "c": 5.533}, "sites": [["Y", "4a", 0, 0.1028, 0], ["Y", "8b", 0.1998, 0.3874, 0.053], ["Sc", "4a", 0, 0.3388, 0.57], ["O", "4a", 0, 0.2775, 0.2254], ["O", "4a", 0, 0.4825, 0.8346], ["O", "8b", 0.1557, 0.2477, 0.7494], ["O", "8b", 0.1608, 0.0147, 0.2743]], "relaxed_in": "r²SCAN", "starting_structure": "a calculated one from the Alexandria database"}, "values": {"host_band_gap_eV": 5.39, "stable_charges": [3, 2, 1, 0], "further_charges_may_be_stable": true, "transition_levels": [{"charges": "+3/+2", "above_valence_band_eV": 3.67, "below_conduction_band_eV": 1.72}, {"charges": "+2/+1", "above_valence_band_eV": 4.47, "below_conduction_band_eV": 0.92}, {"charges": "+1/0", "above_valence_band_eV": null, "below_conduction_band_eV": null}], "formation_energy_with_fermi_level_at_valence_band_top_eV": {"+3": -8.36, "+2": -4.69, "+1": -0.22, "0": null}, "formation_energy_with_fermi_level_in_mid_gap_eV": -0.27, "growth_for_these_energies": {"favours_the_defect": "most", "chemical_potentials_from_elements_at_0_K_eV": {"Y": -0.04}, "in_equilibrium_with": ["the phases into which the crystal would decompose, in its place", "elemental Sc", "solid Sc₂O₃ from the Materials Project", "solid Y₂O₃ from the Materials Project"]}, "opposite_growth": {"chemical_potentials_from_elements_at_0_K_eV": {"Y": -8.03}, "in_equilibrium_with": ["the phases into which the crystal would decompose, in its place", "O₂ gas at 1000 K and 1 bar", "solid Y₂O₃ from the Materials Project"], "adds_to_formation_energy_eV": 7.99}, "unpaired_electrons": {"+3": 0, "+2": 1, "+1": 2}}, "ground_state": {"method": "r²SCAN", "program": "our DFT code", "energy_above_hull_meV_per_atom": 66, "magnetic_order": "none"}, "notes_on_the_results": {"notes": ["Aligned by the mean electrostatic potential, HSE06's valence-band top lies 0.73 eV below r²SCAN's, and its conduction-band bottom 0.36 eV above r²SCAN's, whose gap is 4.30 eV with the supercell's settings. Unless it is said below, a deep level stays put while those edges move, so its depth changes by that edge's shift.", "The level (+1/0) isn't given: a further electron may well be held like the one before it, but this method can't show how deeply. It isn't known whether the defect can turn negative.", "At a charge of +3, it has 7 O at 2.24 to 2.39 Å. At a charge of +2, with one unpaired electron and 57% of the atoms' spin on one Sc, it has 5 O at 2.16 to 2.21 Å, and one Sc atom has moved 2.4 Å away from it. At a charge of +1, with two unpaired electrons and 48% of the atoms' spin on one Sc, it has 5 O at 2.17 to 2.22 Å, and one Sc atom has moved 2.4 Å away from it.", "These energies put the crystal 61 meV per atom above its competing phases of other formulas, so it is taken as level with them, which narrows the chemical potentials' range or fixes them. From its element at 0 K, whatever else that would form, it costs 0.04 eV less.", "At a charge of +2 the defect can capture a hole from the valence-band top, which frees 3.67 eV. Its luminescence isn't settled, since the runs of the two charges have the added atom or a neighbour in quite different places, which may be other forms, or only other sites of the same kind, so these numbers are only for information. The atoms then move, and give 0.75 eV to phonons, so the emission peaks at 2.91 eV. Of that relaxation, 0.16 eV is the correction for the cell's size, mostly for the ions' polarisation beyond it. The motion and its forces are only those within the cell. By the forces that set off that motion, the phonons' mean energy is 58 meV. That makes the band 0.49 eV wide at half its height in the cold, and 0.55 eV at 300 K. The classical barrier to capture and the Huang–Rhys factor are too sensitive to the small forces that were left on the initial structure to be given. Any error in HSE06's gap passes into these energies. The atoms' path between the two charges isn't known, so the phonons' energy, the Huang–Rhys factor and the barrier can't be trusted. The hole is taken from its band's edge, though by this method it first traps itself in this crystal, by 0.55 eV, which would lower the zero-phonon line by as much. In our tests in GaN, this method's emission peaks were 0.15 to 0.9 eV too low.", "At charges of +3 and +1, three of the structures began with this Y exchanged with a nearby Sc. Low-lying results were relaxed at neighbouring charges too. The promising ones were relaxed with r²SCAN too, and were to count only where they lay over 0.05 eV below the best other structure. In VASP's runs with r²SCAN, those led to a lower structure than the rest of the search did, by 0.25 eV at +2 and 0.38 eV at +1. At +2 and +1 this Y has taken the place of one Sc, and lies 0.28 to 0.31 Å from that site. So the defect is there really Y on Sc's site, with an interstitial Sc 2.68 Å away. At +2 that Sc has 7 O at 2.17 to 2.48 Å. No barrier between the forms was calculated, so a higher one may persist, with other levels. With a shallow or a trapped carrier, the defect keeps the form that it has at the charge which binds that carrier. Not every stable charge has that form, and a level between two forms holds only in equilibrium, since the atoms have to change places. At +3 a structure with this Y on Sc's site and one with it as an ordinary interstitial are about equally low, so which of them the defect takes is uncertain. Once this Y has the site of one Sc, and that atom lies about 3.6 Å away or more, the two are taken as separate defects, and aren't counted here. In PBEsol such a pair lies below the structure that is counted, by about 0.3 eV at +3, with the Sc 5.0 Å away. So there, and perhaps at other charges, the defect is only metastable. Once it has parted, its energies, levels and stable charges would be those two defects', and not these.", "Where this defect's charge is +2, an atom has left its site, or a carrier lies some way off, so the defect has no clear centre. The size correction's point charge is then put at whichever of several places, among the defect's parts, makes the correction largest. One point charge describes so extended a defect only roughly, so that energy and its levels are less sure.", "These numbers aren't settled, and are only for information. With the Fermi level at the valence-band top, the formation energy came out at 5.02 eV or less at a charge of 0. A bound isn't a run's energy, but that of the next charge with a weakly bound carrier added.", "O₂ is taken as no richer than at 1000 K and 1 bar, and all else is at 0 K. With the Fermi level less than 2.79 eV above the valence-band top its energy is below zero, so it would form until it had pushed the Fermi level back. No growth is in equilibrium with so unstable a crystal. Its own atoms' chemical potentials are on average 0.06 eV higher than those that are used, and one element's may be many times that, which would shift the formation energies, but not the levels.", "Each charge's spin was chosen at a k-point that splits degenerate levels, and in PBEsol unless another came close there, so a higher one may be the true one. Only its likeliest places were calculated, so a lower one may have been missed. Only the nearest neighbours are listed, so longer bonds may be left out. Where Y has a partly filled d shell, its levels are less sure, since r²SCAN misplaces such a shell. HSE06 often makes so wide a gap too narrow, by a few tenths of an eV or, in the widest, by over 2 eV, so levels may lie further from one edge or both than is given, and one just inside the true gap may be missed. The edges' error also passes into the formation energies of charged states, and of those with a shallow or localised carrier.", "The remaining notes are on the crystal's structure and ground state.", "The crystal lies 66 meV per atom above another structure of this formula, one built by analogy with a form of Ho₃ScO₆, in space group R-3."], "on_the_method": {"known_error": "This sort of defect wasn't checked systematically, but donors' levels deeper than 0.1 eV were 0.4 eV from measured ones on average, and anion vacancies' 0.6 eV; formation energies were 0.5 eV off for Schottky and Frenkel pairs, nearly all in halides, and a like calculation of neutral oxygen vacancies was 0.8 eV off."}}, "run_times": {"this_property": ["Our DFT code, r²SCAN single point (20 atoms, 36 k-points): 12 s on 4 vCPUs (AMD EPYC).", "Our DFT code, HSE06 single point with band energies (20 atoms, 36 k-points, bands at 3 k-points): 87 s on 16 vCPUs (AMD EPYC).", "Our DFT code, r²SCAN single point with band energies (20 atoms, 64 k-points, bands at 4 k-points): 14 s on 4 vCPUs (AMD EPYC).", "Our DFT code, r²SCAN DFPT Γ-point phonons, permittivity and Born charges with their ground state (20 atoms, 36 k-points, further k-points of its own for the field's response): 52 s on 16 vCPUs (AMD EPYC).", "pydefect, finite-size charge corrections, 22 runs: 2 to 4 s each on 4 vCPUs, summing to 56 s.", "Its runs, timed or not, include those on the perfect crystal, and any on an element, but not those behind its hull of competing phases."]}}